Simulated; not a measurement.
{"formula": "Cs2SiH5F", "space_group": "I4mm", "property": "orbital make-up of the electronic states", "method": {"name": "r²SCAN, with Löwdin's projections of the states", "program": "our DFT code", "known_error": "In our tests on 61 crystals, our DFT code and VASP agreed within 0.05 eV on a centre and 1 point on a share nine times in ten, but another choice of orbitals often changes a share by 10 to 60% of itself, and typically moves a centre by 0.1 eV, or by 0.3 for an early metal's d and 0.7 for a metal's p."}, "notes": ["Our DFT code projects the states on free atoms' orbitals, made orthogonal by Löwdin's method, and our own script averages over energy, so counts and shares are approximate.", "A shell's centre is the mean energy of the middle 80% of its filled states, over all its element's atoms, and its marks are the means around their 10% and 90% points. Its count includes its share of the bonds, so a formally empty shell has one too.", "What a shell has below the lowest energy that is counted, as in the 2s bands of N, O and F, is left out, so its count can be short.", "Energies are from the valence-band top, and states are counted down to −12 eV, or −17 for Cs 5p. A shell may have gaps between its marks, so its centre is a mean and needn't be a level. Weight in a distant band can pull a mark far out, and the centre too.", "The shares of the highest filled and the lowest empty state are means over any states that are degenerate with them. Those within 0.3 eV can differ, since a flatter band nearby can outweigh that state.", "The empty d shell of Cs isn't projected on, so the other atoms' shares take in part of that weight.", "These states are calculated without spin–orbit coupling, which would split Cs 5p.", "The remaining notes are on the crystal's structure and ground state.", "The gap in r²SCAN is typically 20 to 30% too narrow, by our tests."], "caution": "Some of these results are doubtful; see the notes after them.", "structure": {"cell": {"a": 6.086, "c": 8.633}, "sites": [["Cs", "4b", 0, 0.5, 0], ["Si", "2a", 0, 0, 0.2408], ["H", "2a", 0, 0, 0.0573], ["H", "8c", 0.1847, 0.1847, 0.243], ["F", "2a", 0, 0, 0.4472]], "relaxed_in": "r²SCAN", "starting_structure": "a calculated one from the Alexandria database"}, "values": {"filled_shells": {"Cs 5p": {"electrons_per_atom": 6.0, "centre_eV": -7.65, "lower_mark_eV": -8.2, "upper_mark_eV": -6.7}, "Si 3p": {"electrons_per_atom": 2.4, "centre_eV": -3.58, "lower_mark_eV": -6.4, "upper_mark_eV": -1.9}, "H 1s": {"electrons_per_atom": 1.3, "centre_eV": -2.28, "lower_mark_eV": -7.7, "upper_mark_eV": -0.2}, "F 2p": {"electrons_per_atom": 5.7, "centre_eV": -4.63, "lower_mark_eV": -7.0, "upper_mark_eV": -2.6}}, "shares_within_0.3_eV_of_the_valence_band_top_percent": {"H 1s": 96, "the rest": 4}, "shares_within_0.3_eV_of_the_conduction_band_bottom_percent": {"F 2p": 2, "H 1s": 2, "Si 3p": 1, "the rest": 95}, "shares_of_the_highest_filled_state_percent": {"H 1s": 98, "the rest": 2}, "shares_of_the_lowest_empty_state_percent": {"F 2p": 3, "H 1s": 2, "the rest": 96}}, "ground_state": {"method": "r²SCAN", "program": "our DFT code", "energy_above_hull_meV_per_atom": 0, "magnetic_order": "none"}, "notes_on_the_results": {"notes": ["The highest energy at which Cs 5p holds most of the states is −7.23 eV, and the next band begins 1.90 eV above that.", "The rest of the states lies in shells that aren't named, such as most elements' outer s, or in no orbital, as between the atoms. At the conduction-band bottom it is so large that the named shells are a poor description. Most metals' empty p shells aren't projected on, so their neighbours' counts and shares take in part of that weight."]}, "run_times": {"this_property": ["Our DFT code, r²SCAN single point with density of states (9 atoms, 6×6×6 k-mesh, 13×13×13 k-mesh for the density of states): 11 s on 16 vCPUs (AMD EPYC)."]}}